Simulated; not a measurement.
{"material": "amorphous Sn₇₀Si₂₁Ga₉ oxide", "nominal_atomic_percent": {"Ga": 3.05, "O": 66.16, "Si": 7.11, "Sn": 23.69}, "how_its_cells_were_made": "The learned potential PET-MAD-S 1.6 cooled 6 melts of about 100 atoms (starting temperature 3500 to 3900 K) at 77 to 86 K/ps, with its pressure corrected to DFT's, to 45% of their starting temperature, and then to 300 K in a few ps. VASP, in r²SCAN+rVV10 without spin, then relaxed each glass's atoms and volume at 0 K. Springs kept the hot anions from pairing. So fast a quench leaves more disorder than a real glass has, and the composition may really crystallise or unmix.", "cell": "Number 1 of 6. One cell's values scatter about the glass's.", "atoms_in_the_cell": {"Ga": 4, "O": 68, "Si": 7, "Sn": 24}, "structure": {"method": "A learned potential's quench, last relaxed in r²SCAN+rVV10 by our DFT code.", "cubic_cell_side_angstrom": 11.115, "positions_angstrom": {"Ga": [[8.71, 8.34, 7.54], [4.76, 8.81, 10.58], [10.76, 10.83, 0.86], [1.66, 10.94, 4.86]], "O": [[2.2, 5.82, 8.45], [9.65, 6.96, 10.15], [4.85, 4.73, 3.98], [1.76, 5.32, 5.04], [5.33, 9.97, 9.29], [2.72, 4.15, 2.55], [0.87, 2.3, 8.71], [6.53, 5.97, 2.02], [1.11, 9.22, 4.41], [7.04, 9.48, 0.44], [7.16, 0.24, 3.13], [9.25, 1.78, 4.38], [9.09, 9.4, 4.02], [9.01, 7.33, 1.8], [1.06, 0.05, 10.81], [7.68, 5.03, 10.43], [9.63, 4.51, 0.92], [0.36, 9.29, 1.7], [1.09, 2.61, 0.99], [10.86, 6.73, 4.01], [10.03, 1.1, 1.62], [3.94, 3.67, 6.45], [10.39, 4.45, 5.5], [8.05, 8.98, 9.08], [9.69, 2.4, 9.94], [3.36, 8.05, 9.6], [5.86, 7.32, 10.86], [0.99, 6.56, 1.24], [10.34, 0.27, 8.53], [3.19, 0.34, 9.3], [5.32, 0.97, 7.55], [7.31, 5.85, 5.17], [3.28, 9.55, 0.55], [7.43, 2.52, 8.9], [3.19, 3.17, 9.49], [8.08, 0.31, 10.18], [8.06, 0.17, 6.44], [5.55, 10.27, 5.15], [3.73, 9.55, 3.53], [9.91, 4.64, 8.2], [7.38, 8.64, 6.23], [5.52, 1.32, 10.15], [0.26, 0.4, 6.02], [3.46, 1.79, 0.68], [3.89, 2.09, 3.9], [3.52, 5.45, 0.19], [9.77, 2.32, 7.16], [1.31, 9.87, 7.94], [7.63, 6.54, 7.86], [7.61, 3.74, 6.43], [9.71, 7.1, 6.45], [5.53, 3.84, 1.2], [7.72, 2.43, 0.6], [9.63, 9.62, 0.0], [0.9, 8.16, 10.29], [5.34, 4.38, 9.29], [1.79, 0.22, 2.94], [7.67, 3.5, 3.05], [6.17, 2.12, 5.31], [10.12, 9.42, 6.78], [6.26, 8.53, 3.2], [1.45, 2.44, 4.59], [2.92, 0.25, 6.04], [0.69, 4.82, 10.47], [0.04, 4.26, 3.19], [4.64, 7.51, 5.08], [5.05, 6.36, 7.75], [3.98, 7.26, 2.52]], "Si": [[4.7, 8.25, 3.65], [10.45, 1.9, 8.57], [11.11, 10.57, 7.37], [8.12, 1.89, 10.21], [8.16, 9.84, 10.41], [0.26, 5.28, 4.43], [4.85, 0.36, 9.03]], "Sn": [[8.91, 5.29, 6.67], [6.14, 7.13, 6.24], [6.36, 6.1, 9.36], [3.05, 3.86, 4.68], [2.48, 2.03, 2.42], [7.16, 7.85, 1.57], [9.78, 5.02, 10.05], [10.53, 7.79, 0.59], [2.11, 9.68, 9.74], [10.46, 8.39, 4.96], [4.76, 3.02, 10.72], [2.23, 9.4, 2.31], [7.59, 4.43, 1.25], [4.4, 5.38, 2.0], [7.32, 1.82, 7.07], [1.94, 1.82, 10.31], [6.58, 3.99, 4.67], [7.49, 10.26, 4.81], [2.08, 6.48, 10.33], [3.69, 4.67, 8.1], [4.64, 0.82, 5.46], [10.75, 2.35, 5.41], [8.44, 1.57, 2.61], [0.59, 4.55, 1.36]]}}, "density": {"method": "The volume that VASP's r²SCAN+rVV10 gave after the learned potential's quench.", "known_error": "It was 4% from the measured density (root mean square) in 45 oxide glasses and dense films.", "g_per_cm3": 5.34}, "thermal_conductivity": {"method": "Calculated by the harmonic theory of Allen and Feldman, in r²SCAN+rVV10 without spin, by our plane-wave PAW DFT code. That relaxed the cell's atoms again at its volume, to 0.003 eV/Å, and found its force constants by perturbation theory, at 500 eV and Γ. They were interpolated to 4×4×4 wavevectors, with the long-ranged forces of the Born charges. A mode's diffusivity sums its couplings to the others by the heat flux, and we gave that sum's delta function a Gaussian's standard deviation of 1.1 meV, which is four spacings of the lower half of the modes. The modes have Bose–Einstein statistics, and the structure is frozen at every temperature. Anharmonicity, the long free paths of sound waves, any electrons' heat and a film's interfaces are left out.", "known_error": "It usually reads low, and it failed its check on films. For about 55 bulk oxide glasses at room temperature, it gave a median 0.8 of the measured value, and 0.65 to 1.1 for eight in ten. About a quarter of those were measured as diffusivities, which we multiplied by our own heat capacities. For 19 oxide and nitride films the median was 0.8 too, but that range was 0.5 to 1.6, and it predicted the changes between one laboratory's films no better than assuming none. In–Zn and In–Ga–Zn oxides read 0.45 to 0.75, and no oxide of Hf or Zr could be checked. Other temperatures are nearly unchecked, and the cold values can be much lower still, as Si₃N₄'s was at 100 K.", "at_300_k_w_per_m_k": 0.616, "along_x_y_and_z_at_300_k_w_per_m_k": [0.637, 0.65, 0.56], "by_temperature_w_per_m_k": {"100 K": 0.365, "150 K": 0.468, "200 K": 0.536, "250 K": 0.583, "300 K": 0.616, "400 K": 0.657, "500 K": 0.681, "600 K": 0.695}}, "dielectric_response": {"method": "Perturbation theory in r²SCAN+rVV10 by our DFT code, on a shifted 2×2×2 mesh, with the ions' part from the harmonic modes at Γ. One soft mode can dominate that part in a cell.", "known_error": "These weren't themselves checked against measurements. In 356 oxide cells both constants were a median 2% above those of a method in VASP, whose static constant erred by about 25% against measured oxides. That one was 1.6 to 1.8 times too high for five of nine films with much La or Zr, and only 0.4 to 0.6 of the four highest measured constants, those of Nb₂O₅, SrTa₂O₆, LaLuO₃ and a bismuth borate.", "electronic_dielectric_constant": 3.64, "static_dielectric_constant": 11.4, "mean_born_charges_e": {"Ga": 2.98, "O": -1.92, "Si": 3.48, "Sn": 3.94}}, "run_times": ["r²SCAN+rVV10 relaxation, perturbation theory with a field and Allen–Feldman sums in our DFT code (103 atoms): 717 s on 16 vCPUs (AMD EPYC)."]}